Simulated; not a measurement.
{"formula": "La2MgCrO6", "space_group": "C2/m", "property": "phonon spectrum", "method": {"name": "harmonic phonons by finite displacements in r²SCAN+U", "program": "Our DFT code for the forces and phonopy 4.13 for the interpolation, with our own scripts for the force constants and sums", "known_error": "In our tests of r²SCAN, 11 of 136 crystals with a measured structure had an imaginary mode, and in 7 crystals whose lowest mode was at 20i to 73i cm⁻¹, VASP's lay within 9 cm⁻¹ of it."}, "notes": ["The force constants are from frozen waves at 6 distinct wavevectors, on a superlattice that is at least 10 Å across.", "The LO–TO splitting is from Born charges and ε∞ found by perturbation theory in our DFT code with PBEsol+U, on the crystal as relaxed in PBEsol+U, with a U of 2.8 eV on Cr, so the longitudinal modes and the highest frequency are less sure than the rest.", "The zone's boundary is listed only where a wave doubles the cell.", "The dispersion's lines are in the reciprocal axes of the conventional cell, and run from Γ up to the wave that doubles the primitive cell. A point with * is interpolated, which is least sure for the lowest branches, and can make a real mode imaginary. At ζ = 0 the longitudinal modes have their shift for that direction. A mode with * that lies below the lowest calculated one may be the interpolation's own error.", "A negative frequency is an imaginary one.", "Wavevectors q are in the reciprocal axes of the conventional cell.", "The remaining notes are on the crystal's structure and ground state.", "r²SCAN+U can choose the wrong magnetic order, or give one to a crystal that really has none."], "caution": "Some of these results are doubtful; see the notes after them.", "structure": {"cell": {"a": 9.568, "b": 5.434, "c": 5.515, "beta": 124.71}, "sites": [["La", "4i", 0.2502, 0, 0.7461], ["Mg", "2a", 0, 0, 0], ["Cr", "2d", 0, 0.5, 0.5], ["O", "4i", 0.2559, 0, 0.1812], ["O", "8j", 0.0397, 0.2575, 0.301]], "relaxed_in": "r²SCAN+U (U = 1 eV on Cr)", "starting_structure": "a calculated one from the Alexandria database"}, "values": {"has_imaginary_modes": true, "most_imaginary_frequency_cm-1": -57, "most_imaginary_at": "q = (1, 0, 0)", "highest_frequency_cm-1": 733, "optical_frequencies_at_gamma_cm-1": [67, 86, 131, 136, 144, 154, 164, 183, 230, 268, 296, 334, 347, 366, 390, 396, 411, 417, 433, 438, 455, 511, 525, 546, 575, 614, 731], "frequencies_at_zone_boundary_cm-1": {"q = (1, 0, 0)": [-57, 75, 99, 104, 126, 142, 161, 189, 201, 230, 231, 264, 304, 311, 313, 319, 341, 357, 363, 382, 442, 465, 495, 513, 522, 570, 572, 614, 615, 724], "q = (1, 0, 1/2)": [71, 92, 98, 109, 112, 126, 151, 170, 187, 199, 201, 269, 274, 334, 335, 340, 346, 374, 382, 389, 416, 431, 501, 514, 529, 529, 564, 567, 712, 731], "q = (1/2, 1/2, 0)": [80, 88, 105, 109, 114, 133, 173, 174, 205, 207, 256, 283, 312, 324, 329, 332, 362, 368, 401, 410, 418, 434, 483, 500, 502, 531, 567, 588, 699, 722], "q = (1/2, 1/2, 1/2)": [81, 90, 97, 97, 118, 127, 178, 193, 196, 238, 275, 287, 291, 295, 316, 339, 351, 373, 379, 396, 448, 455, 488, 517, 529, 545, 582, 620, 657, 700], "q = (0, 0, 1/2)": [83, 84, 90, 106, 112, 126, 159, 162, 182, 210, 219, 253, 267, 308, 344, 350, 356, 374, 386, 395, 420, 432, 485, 514, 534, 534, 563, 581, 702, 727]}, "dispersion_cm-1": {"(ζ, 0, 0)": {"ζ = 0": [0, 0, 0, 67, 86, 131, 136, 144, 154, 183, 230, 234, 268, 296, 340, 347, 390, 390, 406, 411, 420, 438, 455, 485, 511, 525, 575, 607, 655, 731], "ζ = 1/2*": [-55, 73, 107, 109, 113, 115, 147, 158, 170, 190, 241, 247, 292, 308, 323, 340, 357, 362, 382, 394, 433, 456, 483, 495, 513, 545, 573, 600, 652, 732], "ζ = 2/3*": [-58, 83, 100, 105, 125, 131, 151, 172, 191, 195, 243, 258, 297, 310, 316, 333, 347, 357, 373, 387, 438, 461, 487, 509, 513, 557, 572, 600, 643, 729], "ζ = 1": [-57, 75, 99, 104, 126, 142, 161, 189, 201, 230, 231, 264, 304, 311, 313, 319, 341, 357, 363, 382, 442, 465, 495, 513, 522, 570, 572, 614, 615, 724]}, "(0, ζ, 0)": {"ζ = 0": [0, 0, 0, 67, 86, 131, 144, 154, 164, 183, 183, 258, 268, 303, 334, 366, 390, 396, 411, 417, 433, 438, 455, 467, 511, 525, 546, 614, 676, 731], "ζ = 1/2*": [70, 86, 105, 115, 121, 139, 168, 188, 205, 212, 222, 284, 316, 317, 324, 356, 367, 368, 393, 412, 422, 423, 484, 508, 530, 533, 542, 593, 694, 721], "ζ = 1": [-57, 75, 99, 104, 126, 142, 161, 189, 201, 230, 231, 264, 304, 311, 313, 319, 341, 357, 363, 382, 442, 465, 495, 513, 522, 570, 572, 614, 615, 724]}, "(0, 0, ζ)": {"ζ = 0": [0, 0, 0, 67, 86, 131, 136, 144, 154, 166, 230, 230, 268, 296, 342, 347, 375, 390, 411, 412, 433, 438, 455, 507, 511, 525, 575, 583, 677, 731], "ζ = 1/4*": [57, 60, 91, 102, 123, 124, 140, 150, 152, 181, 224, 231, 268, 299, 356, 356, 364, 372, 385, 409, 421, 444, 482, 510, 515, 529, 568, 585, 687, 732], "ζ = 1/2": [83, 84, 90, 106, 112, 126, 159, 162, 182, 210, 219, 253, 267, 308, 344, 350, 356, 374, 386, 395, 420, 432, 485, 514, 534, 534, 563, 581, 702, 727]}}, "density_of_states": {"bin_width_cm-1": 40, "percent_of_modes": [0, 3, 12, 6, 7, 6, 5, 7, 8, 9, 7, 2, 7, 6, 5, 1, 2, 3, 2], "percent_imaginary": 0.2}, "mean_frequency_cm-1": null, "zero_point_energy_meV_per_atom": null, "vibrational_entropy_J_per_K_mol_atoms": null, "isochoric_heat_capacity_J_per_K_mol_atoms": null}, "ground_state": {"method": "r²SCAN+U", "program": "our DFT code", "energy_above_hull_meV_per_atom": 0, "magnetic_order": "antiferromagnetic"}, "notes_on_the_results": {"notes": ["There are imaginary modes at 1 of the 6 wavevectors that were calculated. The lowest calculated mode is 57i cm⁻¹ at the zone-boundary point q = (1, 0, 0). It has 51% of its kinetic energy on La and 49% on O. O moves furthest. So the crystal would distort at 0 K, unless zero-point motion prevents it. Heat can make such a structure stable, which harmonic phonons can't show.", "The optical frequencies at Γ are without the shift of the longitudinal modes, which takes none above the highest.", "The sums over the modes don't count as values, since they need every mode to be real. With every imaginary mode, which is 0.2% of all, taken as a real one of the same size, the sums over the zone give a mean frequency of 337 cm⁻¹, a zero-point energy of 62.7 meV per atom, and at 298 K an entropy of 20.5 and a heat capacity of 19.5 J/(K·mol of atoms).", "The forces are those of its calculated antiferromagnetic order at 0 K.", "The remaining notes are on the crystal's structure and ground state.", "In our tests on oxides of tetravalent or pentavalent Cr, so narrow a gap in r²SCAN with a U was typically a quarter of HSE06's. So it may be several times too narrow, though the only one that we could set against measurement was too wide."]}, "run_times": {"this_property": ["Our DFT code, r²SCAN+U single point, 85 runs (spin-polarised): from 49 s (20 atoms, 256 k-points) to 4.7 min (40 atoms, 128 k-points) on 16 vCPUs (AMD EPYC), summing to 3.9 h.", "Our DFT code, PBEsol+U single point, 4 runs (20 atoms, spin-polarised): from 10 s (24 k-points, light settings) to 25 s (36 k-points) on 4 vCPUs (AMD EPYC), summing to 60 s.", "Our DFT code, PBEsol+U single point, 2 runs (20 atoms, spin-polarised): 15 s (192 k-points) and 15 s (180 k-points) on 16 vCPUs (AMD EPYC).", "Our DFT code, PBEsol+U search for the lowest filling of the orbitals, 2 runs (20 atoms, 12 k-points, spin-polarised, light settings): 7 to 61 s each on 4 vCPUs (AMD EPYC).", "Our DFT code, PBEsol+U relaxation (20 atoms, 90 k-points, spin-polarised, 7 steps): 23 s on 16 vCPUs (AMD EPYC).", "Our DFT code, PBEsol+U single point with band energies, 3 runs (20 atoms, 180 k-points, spin-polarised): from 9 s (bands at 21 k-points) to 26 s (bands at 181 k-points) on 16 vCPUs (AMD EPYC), summing to 51 s.", "Our DFT code, PBEsol+U DFPT permittivity and Born charges with their ground state (20 atoms, 180 k-points, further k-points of its own for the field's response, spin-polarised): 2.9 min on 16 vCPUs (AMD EPYC).", "phonopy, phonon spectrum and thermal properties from given force constants (10 atoms): 5 s on 4 vCPUs (AMD EPYC).", "phonopy, phonon density of states from given force constants (10 atoms): 3 s on 4 vCPUs (AMD EPYC).", "phonopy, phonon dispersion from given force constants (10 atoms): 2 s on 4 vCPUs (AMD EPYC).", "Together these used 64 vCPU-hours."]}}